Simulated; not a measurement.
{"series": "F on the dangling bonds in a stack of SiO₂ on Si(001)", "what_changes": "the site", "about": "These values are gathered from the members' own records, and the series may have further members that aren't given here. A pair of members is compared in the methods that have both. The methods disagree on it if two put it in opposite orders, each by more than any stated margin, and it's otherwise too close to tell if one is within that margin. Signs are counted likewise. A percentage is null where the mean size is within the margin. Agreement between methods doesn't show that they're right.", "quantities": [{"quantity": "the binding energy against the free atoms or radicals, in eV, with the Fermi level at mid-gap in Si", "methods_and_checks": ["Plane-wave PAW DFT, with waves that fade out about a cutoff of 510 eV and end at 561, the one k-point (¼, ¼, ¼) and 0.01 eV of Gaussian smearing. The meta-GGA r²SCAN and the screened hybrid HSE06 each relaxed all the atoms, at a fixed lattice. The learned potential PET-MAD proposed the forms. Each defect is in its lowest held charge, and a group such as OH is whole unless a note says otherwise. A layer's band edges are calculated apart, in the same functional on a k-mesh, and lined up by the potential at its inner atoms. They are the bulk material's, and lack a thin layer's confinement, though a monolayer's are those of the lone sheet. A crystal's have r²SCAN's shift from spin–orbit coupling, which nothing else has, and a glass's lie in the tails of its bands. Against 10 measured activation energies of H₂'s reaction with dangling bonds and of the H's loss, with zero-point terms, HSE06 was 0.35 eV off on average (16% of their size). That missed our marks, but beat predicting no change between like cases. The others' mean misses were: HISS 0.36 eV (17%), r²SCAN 0.39 eV (18%). At the Si and Ge of a channel, its barriers counted from H₂ in the gas were on average 0.33 eV too low (21%), and its energies to free an H atom 0.48 eV too high (18%). Some of the measured barriers count from H₂ dissolved in the oxide, which could move that first error by 0.1 eV (6%) either way. Those are all in Si, SiGe, SiC or SiO₂, and no other material's, passivant's or step's energy was checked. r²SCAN's anharmonic X–H stretches were on average 2.6% from 12 measured ones, some of them on free surfaces. That failed our check, as it did no better between like cases than predicting no change. Against 10 measured levels of dangling bonds at Si and SiC under SiO₂, HSE06 was 0.58 eV off on average (28% of the gap). That failed our check, as it did no better between like cases than predicting no change. On Si its +1/0 levels were on average 0.31 eV too low (28%), and its 0/−1 levels 0.13 eV too high (12%). On SiC those of a C adatom over a second-layer C, which may not be the measured centre, were 2.01 eV too high (62%). Against 46 measured levels of main-group defects in bulk crystals, placed in the middle of such stacks' channels, HSE06 gave a value for 43, and was 0.13 eV off on average (7% of the gap). That missed our marks, but beat predicting no change between like cases. Against 24 measured levels of transition metals placed likewise, HSE06 was 0.18 eV off on average (13% of the gap). That passed our check. Against 9 measured levels in insulators, which are less surely assigned, HSE06 gave a value for 7, and was 0.54 eV off on average (8% of the insulator's calculated gap), mostly too low. That missed our marks, but beat predicting no change between like cases. Against 36 measured valence offsets at insulators, HSE06 was 0.73 eV off on average (36% of their size), mostly too low. That missed our marks, but beat predicting no change between like cases. HSE06's isotropic hyperfine couplings were a median of 22% from 9 measured ones. That missed our marks, but beat predicting no change between like cases. For SiO₂ on Si(001), the HSE06 barrier for holes from Si into amorphous SiO₂, as a mean over its interfaces, is 0.74 eV (17%) under the median of 4 laboratories' measurements. For SiO₂ on Si(001), the HSE06 barrier for electrons from the valence edge of Si into amorphous SiO₂, as a mean over its interfaces, is 0.49 eV (12%) under the median of 2 laboratories' measurements."], "members": [{"member": "a dangling bond on O, backed by one Si, at H141, 3.7 Å into the amorphous SiO₂ from interface 1, Si(001) under SiO₂", "note": "At mid-gap HSE06 has the charge −1 when bare, and −2 with the passivant. The stack was built round an H atom at this site, so a larger passivant may have less room than one that was there as the insulator grew. In HSE06's charge −1 the passivant has left the defect's own atoms, and bonds to Si165. In HSE06's charge −2 the passivant has left the defect's own atoms, and bonds to Si165. With the passivant: In HSE06's charge −1 and −2 every held start rebonded, so that the defect left the site at which it was made, or spread into the glass. A level to a charge that stayed includes that rearrangement, which needn't be undone when the carrier returns.", "HSE06": 1.86, "HISS": 1.87, "r²SCAN": 2.23}, {"member": "a dangling bond on Si, backed by three O, at H139, 3.1 Å into the amorphous SiO₂ from interface 1, Si(001) under SiO₂", "note": "The stack was built round an H atom at this site, so a larger passivant may have less room than one that was there as the insulator grew.", "HSE06": 7.02, "HISS": 7.17, "r²SCAN": 7.13}, {"member": "a dangling bond on Si, backed by three Si (a model of the Pb1 centre), at H136, 0.7 Å into the Si from interface 2, Si(001) under SiO₂", "note": "The stack was built round an H atom at this site, so a larger passivant may have less room than one that was there as the insulator grew.", "HSE06": 5.63, "HISS": 5.73, "r²SCAN": 5.76}, {"member": "a dangling bond on Si, backed by three Si, at H137, 0.8 Å into the Si from interface 2, Si(001) under SiO₂", "note": "The stack was built round an H atom at this site, so a larger passivant may have less room than one that was there as the insulator grew.", "HSE06": 5.54, "HISS": 5.66, "r²SCAN": 5.68}, {"member": "a dangling bond on Si, backed by two Si and one O, at H133, 1.3 Å into the Si from interface 1, Si(001) under SiO₂", "note": "The stack was built round an H atom at this site, so a larger passivant may have less room than one that was there as the insulator grew.", "HSE06": 6.19, "HISS": 6.32, "r²SCAN": 6.33}], "agreement": {"margin": 0.05, "all methods": {"on_each_member's_sign": {"agree": 5, "disagree": 0}, "on_each_pair's_order": {"agree": 10, "disagree": 0}}, "HISS against HSE06": {"on_each_member's_sign": {"agree": 5, "disagree": 0}, "on_each_pair's_order": {"agree": 10, "disagree": 0}, "mean_difference": 0.102, "mean_absolute_difference_as_percent_of_the_mean_size": 1.9, "mean_absolute_difference_in_changes_between_members_as_percent_of_their_mean_size": 2.8}, "r²SCAN against HSE06": {"on_each_member's_sign": {"agree": 5, "disagree": 0}, "on_each_pair's_order": {"agree": 10, "disagree": 0}, "mean_difference": 0.178, "mean_absolute_difference_as_percent_of_the_mean_size": 3.4, "mean_absolute_difference_in_changes_between_members_as_percent_of_their_mean_size": 4.8}}}, {"quantity": "the energy that passivation takes up, in eV, with atoms exchanged with their elements and the Fermi level at mid-gap in Si", "methods_and_checks": ["Plane-wave PAW DFT, with waves that fade out about a cutoff of 510 eV and end at 561, the one k-point (¼, ¼, ¼) and 0.01 eV of Gaussian smearing. The meta-GGA r²SCAN and the screened hybrid HSE06 each relaxed all the atoms, at a fixed lattice. The learned potential PET-MAD proposed the forms. Each defect is in its lowest held charge, and a group such as OH is whole unless a note says otherwise. A layer's band edges are calculated apart, in the same functional on a k-mesh, and lined up by the potential at its inner atoms. They are the bulk material's, and lack a thin layer's confinement, though a monolayer's are those of the lone sheet. A crystal's have r²SCAN's shift from spin–orbit coupling, which nothing else has, and a glass's lie in the tails of its bands. Against 10 measured activation energies of H₂'s reaction with dangling bonds and of the H's loss, with zero-point terms, HSE06 was 0.35 eV off on average (16% of their size). That missed our marks, but beat predicting no change between like cases. The others' mean misses were: HISS 0.36 eV (17%), r²SCAN 0.39 eV (18%). At the Si and Ge of a channel, its barriers counted from H₂ in the gas were on average 0.33 eV too low (21%), and its energies to free an H atom 0.48 eV too high (18%). Some of the measured barriers count from H₂ dissolved in the oxide, which could move that first error by 0.1 eV (6%) either way. Those are all in Si, SiGe, SiC or SiO₂, and no other material's, passivant's or step's energy was checked. r²SCAN's anharmonic X–H stretches were on average 2.6% from 12 measured ones, some of them on free surfaces. That failed our check, as it did no better between like cases than predicting no change. Against 10 measured levels of dangling bonds at Si and SiC under SiO₂, HSE06 was 0.58 eV off on average (28% of the gap). That failed our check, as it did no better between like cases than predicting no change. On Si its +1/0 levels were on average 0.31 eV too low (28%), and its 0/−1 levels 0.13 eV too high (12%). On SiC those of a C adatom over a second-layer C, which may not be the measured centre, were 2.01 eV too high (62%). Against 46 measured levels of main-group defects in bulk crystals, placed in the middle of such stacks' channels, HSE06 gave a value for 43, and was 0.13 eV off on average (7% of the gap). That missed our marks, but beat predicting no change between like cases. Against 24 measured levels of transition metals placed likewise, HSE06 was 0.18 eV off on average (13% of the gap). That passed our check. Against 9 measured levels in insulators, which are less surely assigned, HSE06 gave a value for 7, and was 0.54 eV off on average (8% of the insulator's calculated gap), mostly too low. That missed our marks, but beat predicting no change between like cases. Against 36 measured valence offsets at insulators, HSE06 was 0.73 eV off on average (36% of their size), mostly too low. That missed our marks, but beat predicting no change between like cases. HSE06's isotropic hyperfine couplings were a median of 22% from 9 measured ones. That missed our marks, but beat predicting no change between like cases. For SiO₂ on Si(001), the HSE06 barrier for holes from Si into amorphous SiO₂, as a mean over its interfaces, is 0.74 eV (17%) under the median of 4 laboratories' measurements. For SiO₂ on Si(001), the HSE06 barrier for electrons from the valence edge of Si into amorphous SiO₂, as a mean over its interfaces, is 0.49 eV (12%) under the median of 2 laboratories' measurements."], "members": [{"member": "a dangling bond on O, backed by one Si, at H141, 3.7 Å into the amorphous SiO₂ from interface 1, Si(001) under SiO₂", "note": "At mid-gap HSE06 has the charge −1 when bare, and −2 with the passivant. The stack was built round an H atom at this site, so a larger passivant may have less room than one that was there as the insulator grew. In HSE06's charge −1 the passivant has left the defect's own atoms, and bonds to Si165. In HSE06's charge −2 the passivant has left the defect's own atoms, and bonds to Si165. With the passivant: In HSE06's charge −1 and −2 every held start rebonded, so that the defect left the site at which it was made, or spread into the glass. A level to a charge that stayed includes that rearrangement, which needn't be undone when the carrier returns.", "HSE06": -1.08, "HISS": -1.22, "r²SCAN": -1.37}, {"member": "a dangling bond on Si, backed by three O, at H139, 3.1 Å into the amorphous SiO₂ from interface 1, Si(001) under SiO₂", "note": "The stack was built round an H atom at this site, so a larger passivant may have less room than one that was there as the insulator grew.", "HSE06": -6.24, "HISS": -6.52, "r²SCAN": -6.28}, {"member": "a dangling bond on Si, backed by three Si (a model of the Pb1 centre), at H136, 0.7 Å into the Si from interface 2, Si(001) under SiO₂", "note": "The stack was built round an H atom at this site, so a larger passivant may have less room than one that was there as the insulator grew.", "HSE06": -4.85, "HISS": -5.09, "r²SCAN": -4.91}, {"member": "a dangling bond on Si, backed by three Si, at H137, 0.8 Å into the Si from interface 2, Si(001) under SiO₂", "note": "The stack was built round an H atom at this site, so a larger passivant may have less room than one that was there as the insulator grew.", "HSE06": -4.77, "HISS": -5.02, "r²SCAN": -4.82}, {"member": "a dangling bond on Si, backed by two Si and one O, at H133, 1.3 Å into the Si from interface 1, Si(001) under SiO₂", "note": "The stack was built round an H atom at this site, so a larger passivant may have less room than one that was there as the insulator grew.", "HSE06": -5.42, "HISS": -5.67, "r²SCAN": -5.48}], "agreement": {"margin": 0.05, "all methods": {"on_each_member's_sign": {"agree": 5, "disagree": 0}, "on_each_pair's_order": {"agree": 10, "disagree": 0}}, "HISS against HSE06": {"on_each_member's_sign": {"agree": 5, "disagree": 0}, "on_each_pair's_order": {"agree": 10, "disagree": 0}, "mean_difference": -0.232, "mean_absolute_difference_as_percent_of_the_mean_size": 5.2, "mean_absolute_difference_in_changes_between_members_as_percent_of_their_mean_size": 2.6}, "r²SCAN against HSE06": {"on_each_member's_sign": {"agree": 5, "disagree": 0}, "on_each_pair's_order": {"agree": 10, "disagree": 0}, "mean_difference": -0.1, "mean_absolute_difference_as_percent_of_the_mean_size": 2.2, "mean_absolute_difference_in_changes_between_members_as_percent_of_their_mean_size": 4.6}}}]}